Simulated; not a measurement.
{"material": "amorphous Al₀.₆Ca₀.₄O₀.₇₉N₀.₃₄ on Si", "family": "amorphous insulators on silicon, germanium and other cubic channels", "design": {"channel": "Si", "host": "Al", "guest": "Ca", "share": 0.4, "nitrogen": 0.3}, "what": "one cell of amorphous Al₀.₆Ca₀.₄O₀.₇₉N₀.₃₄", "formula": "Al36Ca24N20O48", "method": "Quenched from the melt with the learned potential PET-MAD, which also gave the vibrations, and relaxed with its cell in r²SCAN (our DFT code). The gap with vibrations is from one snapshot, so its difference from the gap at rest is noisy. A gap is at Γ. It passes over one filled level for every 20 anions, and up to as many empty ones that are spread over fewer than ten atoms. Our DFT code is version 0.2.0, and VASP is version 6.6.1, in our patched build r10. PET-MAD gives forces in two ways, as the gradient of its energy and by a quicker direct prediction, which needn't agree with it. This cell was quenched with the gradient, and the glasses in the method's own check against measurements with the direct forces. The optical permittivity is from r²SCAN in VASP.", "check_against_measurements": {"summary": "This method failed its check, against internal photoemission from one group on 12 channels and photoemission from seven groups on silicon. Between channels, a change in the insulator's conduction edge over the channel's valence edge was 0.68 eV off (root mean square), where 0.5 was allowed and predicting no change gives 0.70. A change of insulator was 0.69 eV off for electrons, against 0.64, and 0.87 for holes, against 0.92. Without silica, both were about twice as far off as predicting no change. Against internal photoemission, the conduction edges of insulators other than silica lay 0.5 eV too low on silicon, on average, and 0.5 eV too high on germanium. Barriers for holes were 0.7 eV too high on average, and Al₂O₃'s and HfO₂'s on silicon 0.9 to 2.3 eV too high. Nine of the alloy channels weren't compared, SiGe among them. The channel's gap, which the barrier for electrons subtracts, is unchecked, as are the density, the permittivity and the bonds.", "properties": {}}, "caveats": ["By our own rule, a cell is partly crystallised if its cations' strongest Bragg peak is over half a perfect crystal's. Glassy ones have 0.15 to 0.4 of it, and some lie between.", "The hybrid's gaps of these glasses can miss those of real films by about 2 eV either way. Silica's is 9.9 eV against a measured 8.9 (Afanas'ev and Stesmans, 2000)."], "quench_ps": 14.1, "partly_crystallised": false, "density_g_cm3": 2.916, "optical_permittivity_zz": 3.36, "gap_ev": {"r2scan": 2.704, "hse06": 3.481, "dielectric_dependent_pbe0": 4.579, "dielectric_dependent_pbe0_with_vibrations": 4.344}, "cations": {"Al": {"anions_around": 4.0, "median_bond_angstrom": 1.809}, "Ca": {"anions_around": 5.583, "median_bond_angstrom": 2.401}}, "largest_force_left_ev_angstrom": 0.031, "structure_from_learned_potential": {"lattice_angstrom": [[11.938, 0.0, 0.0], [0.0, 11.938, 0.0], [0.0, 0.0, 11.938]], "sites_fractional": [["O", 0.1518, 0.1183, 0.1214], ["O", 0.0694, 0.3042, 0.0419], ["Al", 0.6212, 0.7725, 0.9811], ["O", 0.3197, 0.5547, 0.0921], ["O", 0.4735, 0.5176, 0.909], ["Al", 0.2038, 0.2506, 0.0708], ["O", 0.3397, 0.2441, 0.4981], ["Ca", 0.8214, 0.5369, 0.5472], ["O", 0.8747, 0.2349, 0.9664], ["Al", 0.7641, 0.8776, 0.35], ["O", 0.568, 0.7759, 0.5379], ["Al", 0.3815, 0.2981, 0.6308], ["O", 0.797, 0.2412, 0.2587], ["Al", 0.2012, 0.7061, 0.5453], ["O", 0.8655, 0.9211, 0.7749], ["Al", 0.9987, 0.9094, 0.2462], ["O", 0.0004, 0.4994, 0.636], ["Al", 0.9915, 0.9761, 0.7194], ["Al", 0.6015, 0.8066, 0.2302], ["O", 0.3876, 0.6259, 0.7171], ["Al", 0.5934, 0.4878, 0.6183], ["Al", 0.2345, 0.2963, 0.8191], ["Al", 0.1248, 0.7024, 0.3024], ["Al", 0.8942, 0.2805, 0.3609], ["O", 0.8146, 0.6959, 0.7969], ["N", 0.6927, 0.9468, 0.2244], ["Al", 0.4092, 0.2501, 0.2233], ["N", 0.4968, 0.2235, 0.7123], ["N", 0.293, 0.3341, 0.9601], ["Ca", 0.4913, 0.0142, 0.2196], ["Al", 0.4221, 0.1436, 0.4235], ["N", 0.5282, 0.2089, 0.3295], ["O", 0.8761, 0.7221, 0.5603], ["N", 0.9168, 0.9146, 0.3784], ["O", 0.497, 0.0073, 0.9457], ["N", 0.4587, 0.4325, 0.5785], ["Ca", 0.0965, 0.9203, 0.0136], ["O", 0.006, 0.5718, 0.0622], ["Al", 0.5033, 0.6242, 0.8127], ["Al", 0.11, 0.4102, 0.685], ["Ca", 0.0588, 0.4603, 0.4546], ["Ca", 0.4194, 0.7993, 0.647], ["N", 0.3214, 0.1003, 0.3122], ["Ca", 0.7005, 0.1231, 0.3954], ["Ca", 0.7282, 0.8327, 0.6455], ["Al", 0.3497, 0.4093, 0.0896], ["Al", 0.2015, 0.8262, 0.8103], ["N", 0.5311, 0.7694, 0.8499], ["O", 0.8912, 0.1579, 0.4542], ["O", 0.0825, 0.5682, 0.8514], ["N", 0.4847, 0.3934, 0.1744], ["O", 0.9631, 0.7709, 0.9558], ["O", 0.2336, 0.564, 0.5351], ["Ca", 0.2774, 0.548, 0.8892], ["Al", 0.7896, 0.9455, 0.1075], ["Ca", 0.022, 0.1667, 0.8825], ["O", 0.6439, 0.5556, 0.4953], ["O", 0.1723, 0.7555, 0.6807], ["O", 0.7519, 0.2236, 0.7702], ["O", 0.1244, 0.5564, 0.3093], ["Ca", 0.1887, 0.2339, 0.3698], ["N", 0.1122, 0.9587, 0.8132], ["Ca", 0.98, 0.4294, 0.9309], ["N", 0.7392, 0.8789, 0.9784], ["Ca", 0.6732, 0.0678, 0.8777], ["Al", 0.644, 0.2581, 0.673], ["Ca", 0.3399, 0.7607, 0.0888], ["N", 0.2678, 0.4072, 0.7133], ["Ca", 0.086, 0.4375, 0.1746], ["Ca", 0.9535, 0.1828, 0.1405], ["N", 0.4884, 0.8567, 0.3308], ["Al", 0.9733, 0.0359, 0.4711], ["O", 0.6585, 0.1477, 0.5779], ["O", 0.2686, 0.099, 0.9325], ["N", 0.5356, 0.7553, 0.1054], ["O", 0.442, 0.1633, 0.1026], ["N", 0.9361, 0.979, 0.1238], ["N", 0.7062, 0.733, 0.323], ["O", 0.57, 0.9736, 0.7312], ["Ca", 0.3157, 0.5306, 0.2848], ["O", 0.9891, 0.9278, 0.5795], ["Al", 0.3399, 0.5144, 0.6286], ["Al", 0.482, 0.9119, 0.8377], ["Al", 0.9621, 0.8123, 0.4873], ["Al", 0.1217, 0.1724, 0.6202], ["O", 0.1394, 0.9458, 0.2794], ["N", 0.2659, 0.3277, 0.1983], ["O", 0.3142, 0.7854, 0.4923], ["Al", 0.3805, 0.0612, 0.0155], ["Al", 0.5476, 0.9092, 0.4618], ["O", 0.6944, 0.9401, 0.4674], ["Al", 0.7647, 0.2996, 0.897], ["O", 0.3235, 0.9589, 0.1107], ["O", 0.0204, 0.7627, 0.2187], ["Al", 0.845, 0.82, 0.8823], ["O", 0.4665, 0.6236, 0.3687], ["O", 0.9927, 0.1245, 0.69], ["O", 0.0247, 0.3036, 0.2994], ["Al", 0.601, 0.6768, 0.4241], ["Ca", 0.9936, 0.6661, 0.718], ["O", 0.6978, 0.6351, 0.9819], ["Al", 0.5316, 0.085, 0.6363], ["O", 0.0907, 0.7431, 0.4493], ["N", 0.2, 0.7516, 0.9446], ["Ca", 0.5421, 0.5612, 0.0835], ["O", 0.081, 0.3259, 0.8054], ["Ca", 0.8719, 0.6879, 0.1189], ["Ca", 0.6351, 0.2602, 0.154], ["Ca", 0.8794, 0.2708, 0.6152], ["Al", 0.2348, 0.0327, 0.2081], ["Ca", 0.5369, 0.4058, 0.3918], ["Ca", 0.4844, 0.3208, 0.8933], ["O", 0.1132, 0.0909, 0.492], ["Al", 0.0711, 0.666, 0.9628], ["N", 0.2397, 0.1713, 0.7176], ["O", 0.2706, 0.7247, 0.2756], ["Al", 0.2449, 0.0438, 0.7992], ["Al", 0.7365, 0.5794, 0.8503], ["O", 0.0903, 0.3088, 0.5707], ["O", 0.643, 0.2566, 0.9656], ["O", 0.3348, 0.9153, 0.7858], ["Ca", 0.2543, 0.9676, 0.4464], ["O", 0.8771, 0.3924, 0.452], ["N", 0.4546, 0.0199, 0.5199], ["O", 0.7936, 0.4447, 0.8733], ["O", 0.6263, 0.5686, 0.7427], ["O", 0.6997, 0.3844, 0.6233], ["Al", 0.387, 0.7511, 0.3642]]}, "structure_after_r2scan": {"lattice_angstrom": [[11.83, -0.054, -0.126], [-0.054, 11.848, 0.02], [-0.126, 0.02, 12.113]], "sites_fractional": [["O", 0.152, 0.117, 0.1201], ["O", 0.0643, 0.3031, 0.0397], ["Al", 0.6203, 0.7735, 0.9826], ["O", 0.3182, 0.5546, 0.0883], ["O", 0.4727, 0.5185, 0.9085], ["Al", 0.2003, 0.251, 0.0695], ["O", 0.3388, 0.2409, 0.5008], ["Ca", 0.8223, 0.5339, 0.544], ["O", 0.8661, 0.2207, 0.9685], ["Al", 0.7654, 0.8787, 0.3488], ["O", 0.5702, 0.777, 0.538], ["Al", 0.38, 0.2953, 0.6334], ["O", 0.7959, 0.2397, 0.256], ["Al", 0.201, 0.705, 0.5483], ["O", 0.8626, 0.9262, 0.776], ["Al", 0.0008, 0.9069, 0.2466], ["O", 0.9998, 0.4981, 0.6348], ["Al", 0.9889, 0.9766, 0.7168], ["Al", 0.6002, 0.8044, 0.2317], ["O", 0.3883, 0.6284, 0.7153], ["Al", 0.5931, 0.4892, 0.6214], ["Al", 0.2321, 0.2963, 0.8194], ["Al", 0.1243, 0.699, 0.3053], ["Al", 0.8946, 0.2791, 0.358], ["O", 0.8143, 0.6992, 0.7966], ["N", 0.6921, 0.9455, 0.2235], ["Al", 0.4071, 0.2499, 0.2258], ["N", 0.4988, 0.2217, 0.7122], ["N", 0.2905, 0.3314, 0.9603], ["Ca", 0.4931, 0.0151, 0.223], ["Al", 0.4243, 0.1464, 0.4249], ["N", 0.529, 0.2132, 0.3325], ["O", 0.8758, 0.7199, 0.5598], ["N", 0.9199, 0.9135, 0.3769], ["O", 0.4967, 0.0098, 0.946], ["N", 0.4574, 0.4307, 0.5813], ["Ca", 0.1022, 0.9266, 0.0106], ["O", 0.0101, 0.5736, 0.0593], ["Al", 0.5031, 0.6254, 0.8132], ["Al", 0.1108, 0.4092, 0.6816], ["Ca", 0.0589, 0.4604, 0.4543], ["Ca", 0.4252, 0.804, 0.6481], ["N", 0.3235, 0.1049, 0.311], ["Ca", 0.6995, 0.1269, 0.399], ["Ca", 0.7363, 0.8333, 0.6416], ["Al", 0.3498, 0.4083, 0.0875], ["Al", 0.2012, 0.8266, 0.8083], ["N", 0.5284, 0.7706, 0.8535], ["O", 0.8926, 0.1569, 0.4516], ["O", 0.0821, 0.5726, 0.8509], ["N", 0.4839, 0.3944, 0.1759], ["O", 0.9642, 0.7741, 0.9559], ["O", 0.2291, 0.5615, 0.5402], ["Ca", 0.2773, 0.5507, 0.8884], ["Al", 0.7883, 0.9444, 0.1083], ["Ca", 0.0135, 0.1673, 0.8774], ["O", 0.6426, 0.5562, 0.4997], ["O", 0.1697, 0.7557, 0.68], ["O", 0.7537, 0.226, 0.7735], ["O", 0.1256, 0.5522, 0.31], ["Ca", 0.1889, 0.234, 0.3708], ["N", 0.1107, 0.9579, 0.8098], ["Ca", 0.9841, 0.4327, 0.9276], ["N", 0.7391, 0.8809, 0.9779], ["Ca", 0.6774, 0.0688, 0.8783], ["Al", 0.6455, 0.2596, 0.6755], ["Ca", 0.3394, 0.7593, 0.0916], ["N", 0.269, 0.4069, 0.7161], ["Ca", 0.0836, 0.4367, 0.1739], ["Ca", 0.9508, 0.1792, 0.1394], ["N", 0.4867, 0.856, 0.3311], ["Al", 0.9731, 0.0338, 0.4705], ["O", 0.6629, 0.1496, 0.5811], ["O", 0.265, 0.0911, 0.9347], ["N", 0.537, 0.7532, 0.1059], ["O", 0.4419, 0.1627, 0.1064], ["N", 0.9369, 0.9752, 0.1251], ["N", 0.7048, 0.733, 0.3271], ["O", 0.5676, 0.9727, 0.7319], ["Ca", 0.3173, 0.5291, 0.2774], ["O", 0.9815, 0.9262, 0.5799], ["Al", 0.3401, 0.5137, 0.6306], ["Al", 0.4808, 0.9139, 0.8392], ["Al", 0.9619, 0.8098, 0.4862], ["Al", 0.1237, 0.1709, 0.6185], ["O", 0.1426, 0.946, 0.2804], ["N", 0.2642, 0.3286, 0.1953], ["O", 0.3153, 0.7832, 0.494], ["Al", 0.3809, 0.0604, 0.0176], ["Al", 0.55, 0.9088, 0.4606], ["O", 0.6977, 0.9423, 0.4643], ["Al", 0.7633, 0.3004, 0.8998], ["O", 0.3247, 0.9589, 0.1142], ["O", 0.0192, 0.7591, 0.2222], ["Al", 0.8443, 0.8237, 0.8825], ["O", 0.4657, 0.6216, 0.371], ["O", 0.9926, 0.1249, 0.6851], ["O", 0.0252, 0.3035, 0.2989], ["Al", 0.6017, 0.6771, 0.4265], ["Ca", 0.9918, 0.6658, 0.7169], ["O", 0.6995, 0.6365, 0.9806], ["Al", 0.5339, 0.0847, 0.6363], ["O", 0.0901, 0.7392, 0.4497], ["N", 0.203, 0.7554, 0.9433], ["Ca", 0.5454, 0.5595, 0.0815], ["O", 0.0779, 0.3265, 0.8018], ["Ca", 0.8753, 0.6903, 0.1119], ["Ca", 0.632, 0.261, 0.1525], ["Ca", 0.8778, 0.2683, 0.6112], ["Al", 0.2362, 0.0334, 0.2082], ["Ca", 0.5372, 0.4097, 0.3952], ["Ca", 0.4812, 0.323, 0.8875], ["O", 0.1156, 0.0871, 0.4932], ["Al", 0.0729, 0.6696, 0.9615], ["N", 0.2413, 0.1725, 0.7193], ["O", 0.2696, 0.7231, 0.2764], ["Al", 0.2441, 0.0443, 0.8], ["Al", 0.738, 0.5811, 0.8515], ["O", 0.0924, 0.3082, 0.5688], ["O", 0.639, 0.2633, 0.9655], ["O", 0.3339, 0.9164, 0.7836], ["Ca", 0.258, 0.9669, 0.443], ["O", 0.8751, 0.3902, 0.4484], ["N", 0.4581, 0.0202, 0.5172], ["O", 0.7964, 0.4462, 0.8772], ["O", 0.6253, 0.5685, 0.7459], ["O", 0.702, 0.387, 0.626], ["Al", 0.3854, 0.7489, 0.3674]]}, "run_times": ["r²SCAN and HSE06 on the channel's crystal in our DFT code (8 atoms): 26 s on 16 vCPUs (Intel Xeon).", "melt and quench of the insulator on the channel with PET-MAD, 10 runs (240 atoms): 596 to 2,521 s each on 16 vCPUs (AMD EPYC, Intel Xeon).", "r²SCAN relaxation of the stack in our DFT code, 10 runs (240 atoms): 106 to 427 s each on 16 vCPUs (AMD EPYC, Intel Xeon).", "melt, quench and vibrations of the glass with PET-MAD, on its energy's gradient, 6 runs (128 atoms): 3,651 to 4,093 s each on 4 vCPUs (AMD EPYC).", "r²SCAN relaxation of the glass in our DFT code, 6 runs (128 atoms): 121 to 482 s each on 16 vCPUs (AMD EPYC, Intel Xeon).", "levels of the glass in our DFT code, once with HSE06 and twice with dielectric-dependent PBE0, 6 runs (128 atoms): 269 to 645 s each on 16 vCPUs (AMD EPYC, Intel Xeon)."]}